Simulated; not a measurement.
{"formula": "InIBr4", "space_group": "C2/c", "property": "spin–orbit splittings at the band edges", "method": {"name": "r²SCAN with spin–orbit coupling", "program": "dft", "known_error": "In our tests on 11 semiconductors with no atom heavier than tellurium, r²SCAN's split-off energies were typically 5% under the measured ones (in Carrier and Wei, arXiv:cond-mat/0403409), while its gaps are usually too narrow, and its spin splittings have had only one test against measurement (Sakano et al., arXiv:1205.3005)."}, "notes": ["The bands, and so the gap, were made self-consistent with spin–orbit coupling, with no atom moved.", "The crystal has an inversion, which with time reversal keeps every level twofold, so no band's spins are split.", "Coordinates of k are in the reciprocal axes of the conventional cell.", "The remaining notes are on the crystal's structure and ground state.", "The gap of a halide in r²SCAN+rVV10 is typically 25 to 35% too narrow, by our tests.", "With spin–orbit coupling a gap in r²SCAN+rVV10 is usually too narrow, so it needn't be nearer the real one than the gap without."], "structure": {"cell": {"a": 8.067, "b": 17.681, "c": 6.705, "beta": 97.66}, "sites": [["In", "4e", 0, 0.0524, 0.25], ["I", "4e", 0, 0.6559, 0.25], ["Br", "8f", 0.1718, 0.165, 0.1002], ["Br", "8f", 0.199, 0.0507, 0.6044]], "relaxed_in": "r²SCAN+rVV10", "starting_structure": "a calculated one from the Alexandria database"}, "values": {"r²SCAN_gap_without_the_coupling_eV": 2.27, "r²SCAN_gap_with_the_coupling_eV": 2.13, "valence_top_at": "Γ", "conduction_bottom_at": "near k = (0.43, 0.01, 0.1)", "valence_spin_splitting_meV": 0, "valence_spin_splitting_coefficient_α_eV_Å": 0, "conduction_spin_splitting_meV": 0, "conduction_spin_splitting_coefficient_α_eV_Å": 0}, "ground_state": {"method": "r²SCAN+rVV10", "program": "dft", "energy_above_hull_meV_per_atom": 56, "magnetic_order": "none"}, "notes_on_the_results": {"notes": ["Without the coupling, neither edge is a threefold level that lies clear of the other bands, so no split-off energy is given."]}, "run_times": {"this_property": ["r²SCAN single point, 2 runs (12 atoms): 11 s (24 k-points) and 28 s (90 k-points) on 4 vCPUs (Intel Xeon).", "r²SCAN single point with band energies, 3 runs (12 atoms, 24 k-points): from 9 s (bands at 38 k-points) to 19 s (bands at 44 k-points) on 16 vCPUs (Intel Xeon), summing to 39 s.", "r²SCAN+SOC single point with band energies (12 atoms, 24 k-points, with a search for the band edges over many further k-points): 29 s on 16 vCPUs (Intel Xeon).", "Together these used 21 vCPU-minutes."]}}